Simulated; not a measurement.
{"formula": "ZnAlAsS", "space_group": "R3m", "property": "point defect", "of": {"defect": "Al on Zn's site"}, "method": {"name": "r²SCAN supercell at one k-point, searched from several starting structures in PBEsol, corrected for its size, and set against HSE06's band edges", "program": "VASP 6.6.1, with our DFT code for the band edges and the permittivity, and pydefect 0.10.1 for the correction", "known_error": "This sort of defect wasn't checked systematically, but donors' levels deeper than 0.1 eV were 0.4 eV from measured ones on average, and anion vacancies' 0.6 eV; formation energies were 0.5 eV off for Schottky and Frenkel pairs, nearly all in halides, and a like calculation of neutral oxygen vacancies was 0.8 eV off."}, "notes": ["Charges from +1 to −1 were calculated, in a supercell of 48 atoms whose images lie 10.4 Å apart. There, at one mean-value k-point, away from Γ, VASP relaxed eleven defect structures with PBEsol, and then, with r²SCAN, the best at each charge that the defect held. A relaxation stops, often at its first step in the second functional, once it is predicted to gain under 4 meV more in the first or 8 meV in the second, and that gain is counted. One that runs out of steps may have up to 50 meV left. The size correction (after Kumagai and Oba) uses a static permittivity of 9.5 to 9.9 by axis.", "Only the nearest neighbours are listed, so longer bonds may be left out.", "The remaining notes are on the crystal's structure and ground state.", "The gap in r²SCAN is typically 20 to 30% too narrow, by our tests."], "values": {"host_band_gap_eV": 2.27, "stable_charges": [1, 0], "transition_levels": [{"charges": "+1/0", "above_valence_band_eV": 2.24, "below_conduction_band_eV": 0.03, "kind": "shallow donor"}], "formation_energy_with_fermi_level_at_valence_band_top_eV": {"+1": -0.81, "0": 1.43, "-1": 4.01}, "formation_energy_with_fermi_level_in_mid_gap_eV": 0.33, "growth_for_these_energies": {"favours_the_defect": "most", "chemical_potentials_from_elements_at_0_K_eV": {"Al": -0.28, "Zn": 0.0}, "in_equilibrium_with": ["elemental Zn", "solid ZnS from the Materials Project", "solid ZnAl₂S₄ from the Materials Project"]}, "opposite_growth": {"chemical_potentials_from_elements_at_0_K_eV": {"Al": -1.02, "Zn": -0.22}, "in_equilibrium_with": ["solid AlAs from the Materials Project", "solid Zn₃As₂ from the Materials Project", "solid ZnAs₂ from the Materials Project"], "adds_to_formation_energy_eV": 0.52}}, "structure": {"cell": {"a": 3.932, "c": 19.068}, "sites": [["Zn", "3a", 0, 0, 0], ["Al", "3a", 0, 0, 0.4972], ["As", "3a", 0, 0, 0.8733], ["S", "3a", 0, 0, 0.3762]], "relaxed_in": "r²SCAN", "starting_structure": "a calculated one from the Alexandria database"}, "ground_state": {"method": "r²SCAN", "program": "our DFT code", "energy_above_hull_meV_per_atom": 3, "magnetic_order": "none"}, "notes_on_the_results": {"notes": ["Aligned by the mean electrostatic potential, HSE06's valence-band top lies 0.27 eV below r²SCAN's, and its conduction-band bottom 0.19 eV above r²SCAN's, whose gap is 1.81 eV with the supercell's settings. Unless it is said below, a deep level stays put while those edges move, so its depth changes by that edge's shift.", "The level (+1/0) is shallow: no deeper state of its electron was found by a search that began in PBEsol, and a hydrogen-like model with a calculated band mass of 0.21 free-electron masses binds it by roughly 0.03 eV. No negative state was found to be stable in the gap (though the crossing (+1/−1) lies only 0.14 eV inside the conduction band).", "At a charge of +1, it has 3 S at 2.33 Å and 1 As at 2.42 Å, where Zn had 3 S at 2.41 Å and 1 As at 2.42 Å.", "At a charge of −1 it or the atoms near it can rearrange, but the best such structure that was found misses being stable by 0.31 eV where it comes nearest: it has 3 S at 2.50 to 2.55 Å and 1 As at 2.79 Å, where Zn had 3 S at 2.41 Å and 1 As at 2.42 Å, and lies 0.7 Å off the site.", "These energies put the crystal 3 meV per atom above its competing phases of other formulas, which is within the functional's error, so it is taken as level with them, which narrows the chemical potentials' range or fixes them.", "With the Fermi level less than 0.81 eV above the valence-band top its energy is below zero, so it would form until it had pushed the Fermi level back."]}, "run_times": {"this_property": ["Our DFT code, r²SCAN single point (4 atoms, 108 k-points): 5 s on 4 vCPUs (AMD EPYC).", "Our DFT code, HSE06 single point (4 atoms, 108 k-points): 8 s on 16 vCPUs (AMD EPYC).", "Our DFT code, r²SCAN single point with band energies (4 atoms, 256 k-points, bands at 4 k-points): 6 s on 4 vCPUs (AMD EPYC).", "Our DFT code, r²SCAN DFPT Γ-point phonons, permittivity and Born charges with their ground state (4 atoms, 196 k-points, further k-points of its own for the field's response): 27 s on 4 vCPUs (AMD EPYC).", "pydefect, finite-size charge corrections, 13 runs: 2 to 3 s each on 4 vCPUs (AMD EPYC), summing to 27 s.", "Its runs, timed or not, include those on the perfect crystal, and any on an element, but not those behind its hull of competing phases."]}}